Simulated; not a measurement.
{"material": "an amorphous solid of 70.5% SiO₂, 10.4% CaO, 13.2% Na₂O, 5.9% MgO by moles", "nominal_atomic_percent": {"Ca": 3.65, "Mg": 2.09, "Na": 9.31, "O": 60.1, "Si": 24.85}, "how_its_cells_were_made": "The learned potential PET-MAD-S 1.6 cooled 6 melts of about 100 atoms (starting temperature 3700 to 4100 K) at 81 to 90 K/ps, with its pressure corrected to DFT's, to 45% of their starting temperature, and then to 300 K in a few ps. VASP, in r²SCAN+rVV10 without spin, then relaxed each glass's atoms and volume at 0 K. Springs kept the hot anions from pairing. So fast a quench leaves more disorder than a real glass has, and the composition may really crystallise or unmix.", "cell": "Number 3 of 6. One cell's values scatter about the glass's.", "atoms_in_the_cell": {"Ca": 3, "Mg": 2, "Na": 10, "O": 60, "Si": 25}, "structure": {"method": "A learned potential's quench, last relaxed in r²SCAN+rVV10 by our DFT code.", "cubic_cell_side_angstrom": 11.195, "positions_angstrom": {"Ca": [[1.35, 10.04, 10.72], [10.8, 4.97, 6.75], [6.14, 3.17, 2.93]], "Mg": [[3.97, 1.64, 8.32], [3.86, 7.6, 9.37]], "Na": [[9.75, 9.68, 8.9], [9.19, 2.18, 3.14], [8.81, 8.67, 0.83], [5.5, 7.46, 6.11], [8.01, 5.86, 4.92], [9.64, 2.84, 9.14], [9.72, 6.37, 10.38], [6.01, 6.99, 0.97], [1.27, 7.97, 6.82], [1.79, 2.02, 10.58]], "O": [[3.85, 5.54, 6.07], [7.39, 9.58, 2.49], [9.41, 8.49, 3.66], [1.22, 1.99, 3.04], [3.73, 5.51, 8.9], [0.74, 8.3, 4.31], [7.73, 0.03, 7.21], [8.07, 4.41, 3.22], [2.37, 0.48, 8.87], [8.45, 1.02, 11.05], [4.9, 10.85, 7.66], [3.79, 8.34, 7.56], [9.69, 0.86, 5.4], [0.03, 0.3, 7.39], [10.26, 10.22, 11.11], [2.86, 3.36, 4.53], [8.35, 8.05, 9.77], [7.32, 1.86, 5.44], [1.48, 4.6, 2.27], [3.25, 0.79, 4.42], [10.9, 1.45, 10.2], [3.22, 3.52, 7.09], [4.3, 4.37, 2.39], [10.79, 6.28, 3.11], [9.38, 5.29, 8.36], [5.41, 4.66, 10.73], [7.2, 1.19, 2.7], [2.87, 4.78, 0.12], [6.13, 2.11, 10.74], [6.91, 6.35, 8.18], [0.54, 10.68, 3.2], [1.05, 1.79, 5.59], [2.9, 9.5, 3.45], [7.43, 4.21, 6.77], [4.53, 9.77, 5.39], [7.52, 3.84, 0.85], [1.54, 5.75, 7.45], [10.17, 6.76, 5.6], [0.87, 9.44, 8.59], [10.07, 4.48, 1.41], [5.65, 7.73, 10.04], [8.22, 6.39, 1.22], [3.6, 2.93, 9.68], [6.2, 10.95, 0.73], [5.7, 2.26, 7.59], [10.32, 2.83, 7.02], [7.8, 10.36, 4.82], [7.51, 3.93, 9.38], [6.7, 11.04, 9.49], [2.38, 10.39, 6.64], [5.13, 10.81, 3.07], [2.49, 7.96, 10.69], [1.23, 8.66, 1.67], [0.56, 6.41, 0.64], [2.98, 6.67, 1.82], [5.4, 3.5, 5.26], [6.68, 8.92, 7.88], [1.79, 0.41, 1.0], [6.99, 7.78, 4.52], [10.42, 1.09, 1.61]], "Si": [[10.53, 7.45, 4.22], [0.13, 5.4, 1.88], [6.49, 2.89, 6.41], [0.73, 0.72, 2.13], [7.83, 5.01, 8.18], [1.4, 10.79, 7.93], [3.94, 10.54, 4.08], [3.9, 4.38, 10.15], [10.05, 0.61, 0.04], [6.5, 10.52, 8.01], [6.55, 10.99, 2.32], [8.46, 4.92, 1.74], [6.91, 0.68, 10.83], [2.09, 1.93, 4.38], [1.34, 9.29, 3.17], [10.86, 1.5, 6.38], [6.65, 3.63, 10.7], [3.88, 3.95, 5.61], [8.14, 0.46, 5.68], [7.85, 8.96, 3.95], [1.88, 7.39, 0.85], [2.98, 5.15, 7.47], [3.01, 5.0, 1.76], [3.87, 9.79, 6.88], [6.95, 7.78, 9.1]]}}, "density": {"method": "The volume that VASP's r²SCAN+rVV10 gave after the learned potential's quench.", "known_error": "It was 4% from the measured density (root mean square) in 45 oxide glasses and dense films.", "g_per_cm3": 2.44}, "thermal_conductivity": {"method": "Calculated by the harmonic theory of Allen and Feldman, in r²SCAN+rVV10 without spin, by our plane-wave PAW DFT code. That relaxed the cell's atoms again at its volume, to 0.003 eV/Å, and found its force constants by perturbation theory, at 500 eV and Γ. They were interpolated to 4×4×4 wavevectors, with the long-ranged forces of the Born charges. A mode's diffusivity sums its couplings to the others by the heat flux, and we gave that sum's delta function a Gaussian's standard deviation of 1.3 meV, which is four spacings of the lower half of the modes. The modes have Bose–Einstein statistics, and the structure is frozen at every temperature. Anharmonicity, the long free paths of sound waves, any electrons' heat and a film's interfaces are left out.", "known_error": "It usually reads low, and it failed its check on films. For about 55 bulk oxide glasses at room temperature, it gave a median 0.8 of the measured value, and 0.65 to 1.1 for eight in ten. About a quarter of those were measured as diffusivities, which we multiplied by our own heat capacities. For 19 oxide and nitride films the median was 0.8 too, but that range was 0.5 to 1.6, and it predicted the changes between one laboratory's films no better than assuming none. In–Zn and In–Ga–Zn oxides read 0.45 to 0.75, and no oxide of Hf or Zr could be checked. Other temperatures are nearly unchecked, and the cold values can be much lower still, as Si₃N₄'s was at 100 K.", "at_300_k_w_per_m_k": 0.889, "along_x_y_and_z_at_300_k_w_per_m_k": [0.953, 0.833, 0.881], "by_temperature_w_per_m_k": {"100 K": 0.492, "150 K": 0.652, "200 K": 0.759, "250 K": 0.833, "300 K": 0.889, "400 K": 0.965, "500 K": 1.01, "600 K": 1.04}}, "dielectric_response": {"method": "Perturbation theory in r²SCAN+rVV10 by our DFT code, on a shifted 2×2×2 mesh, with the ions' part from the harmonic modes at Γ. One soft mode can dominate that part in a cell.", "known_error": "These weren't themselves checked against measurements. In 356 oxide cells both constants were a median 2% above those of a method in VASP, whose static constant erred by about 25% against measured oxides. That one was 1.6 to 1.8 times too high for five of nine films with much La or Zr, and only 0.4 to 0.6 of the four highest measured constants, those of Nb₂O₅, SrTa₂O₆, LaLuO₃ and a bismuth borate.", "electronic_dielectric_constant": 2.3, "static_dielectric_constant": 6.99, "mean_born_charges_e": {"Ca": 2.26, "Mg": 2.04, "Na": 1.08, "O": -1.64, "Si": 3.06}}, "run_times": ["r²SCAN+rVV10 relaxation, perturbation theory with a field and Allen–Feldman sums in our DFT code (100 atoms): 465 s on 16 vCPUs (AMD EPYC)."]}